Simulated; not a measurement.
{"formula": "Cs2WBr6", "space_group": "Fm-3m", "property": "infrared spectrum", "method": {"name": "r²SCAN+U+rVV10 (U = 3 eV on W), from the harmonic vibrations at Γ and the Born charges, with those charges from Berry phases, and with the electronic permittivity in HSE06", "program": "dft", "known_error": "In our tests of r²SCAN on 200 measured infrared and Raman lines of 41 crystals, half of the frequencies were within 1.6% and nine in ten within 7%, soft ones worst, but no intensity was compared with a measurement; none of those tests was on a magnet."}, "notes": ["By symmetry, the optical modes are A1g + Eg + 2T2g, seen in Raman spectra alone; 3T1u, seen in infrared spectra alone; and T1g + T2u, seen in neither.", "Only a few kinds of bond are examined in naming a mode's motion, so it may also stretch others.", "The magnetic order has less symmetry than the atoms, and the modes are averaged over its domains, so any splitting that it causes is left out.", "The lines are at their harmonic, transverse frequencies. Stability away from Γ wasn't calculated. Intensities are areas, averaged over directions and for a mole of the formula as it's written. A relative one has the largest as 100, and is null where symmetry forbids the line. Only the main shares of the kinetic energy are given.", "The values leave out spin–orbit coupling.", "The remaining notes are on the crystal's structure and ground state.", "The magnetic orders were compared without spin–orbit coupling, which is strong on W, and can change which is lowest.", "r²SCAN+U+rVV10 can choose the wrong magnetic order, or give one to a crystal that really has none."], "caution": "Some of these results are doubtful; see the notes after them.", "values": {"infrared_active_lines": 3, "strongest_line_cm-1": 209, "its_intensity_km_per_mol": 438, "total_intensity_km_per_mol": 578, "highest_polar_longitudinal_frequency_cm-1": 225, "lines": [{"frequency_cm-1": 43, "symmetry": "T1g", "relative_intensity": null, "raman_active": false, "kinetic_energy": "Br 100%", "motion": "turns WBr₆ groups"}, {"frequency_cm-1": 50, "symmetry": "T2g", "relative_intensity": null, "raman_active": true, "kinetic_energy": "Cs 94%"}, {"frequency_cm-1": 59, "symmetry": "T1u", "relative_intensity": 19, "raman_active": false, "kinetic_energy": "Cs 68%, Br 17%"}, {"frequency_cm-1": 81, "symmetry": "T2u", "relative_intensity": null, "raman_active": false, "kinetic_energy": "Br 100%", "motion": "bends WBr₆ groups"}, {"frequency_cm-1": 111, "symmetry": "T2g", "relative_intensity": null, "raman_active": true, "kinetic_energy": "Br 94%", "motion": "bends WBr₆ groups"}, {"frequency_cm-1": 113, "symmetry": "T1u", "relative_intensity": 13, "raman_active": false, "kinetic_energy": "Br 76%, W 21%", "motion": "bends WBr₆ groups"}, {"frequency_cm-1": 153, "symmetry": "Eg", "relative_intensity": null, "raman_active": true, "kinetic_energy": "Br 100%", "motion": "stretches W–Br antisymmetrically"}, {"frequency_cm-1": 207, "symmetry": "A1g", "relative_intensity": null, "raman_active": true, "kinetic_energy": "Br 100%", "motion": "stretches W–Br symmetrically"}, {"frequency_cm-1": 209, "symmetry": "T1u", "relative_intensity": 100, "raman_active": false, "kinetic_energy": "Br 55%, W 45%", "motion": "stretches W–Br antisymmetrically"}]}, "structure": {"cell": {"a": 10.678}, "sites": [["Cs", "8c", 0.25, 0.25, 0.25], ["W", "4a", 0, 0, 0], ["Br", "24e", 0.2397, 0, 0]], "relaxed_in": "r²SCAN+U+rVV10 (U = 3 eV on W)", "starting_structure": "a measured one from the Crystallography Open Database"}, "ground_state": {"method": "r²SCAN+U+rVV10", "program": "dft", "energy_above_hull_meV_per_atom": 0, "magnetic_order": "antiferromagnetic"}, "notes_on_the_results": {"notes": ["Those differ slightly, which adds to the error of any difference between the runs, and can by itself fail a check.", "The field's k-mesh was a little too coarse. So HSE06's response is corrected by half of the change that PBEsol+U shows from that mesh to a converged one, since HSE06's electronic permittivity changed by about that share in our tests. Uncorrected, the mean electronic permittivity is 3.53. In our tests HSE06's electronic permittivity was 5% below the measured one in MnO, and 7 to 25% below PBEsol+U's in four oxides.", "The Born charges, as means over directions and each element's atoms, are 1.32 for Cs, 3.52 for W and −1.03 for Br. A line's dipole needn't follow from the mean Born charges, since their principal values run from −1.84 to −0.62 for Br. A flat surface's strongest phonon polariton, at which the permittivity is −1, lies at 222 cm⁻¹.", "The remaining notes are on the crystal's structure and ground state.", "The spins lie 7.6 Å or more apart and hardly couple, so they would be paramagnetic at all but the lowest temperatures.", "The gap in r²SCAN+U+rVV10 may be too narrow, but a U on Mo or W can also open a gap in a crystal that is really a metal."]}, "run_times": {"this_property": ["r²SCAN+U+rVV10 finite-difference Γ-point phonons with their ground state (18 atoms, 24 k-points, spin-polarised): 1.7 h on 16 vCPUs (Intel Xeon).", "r²SCAN+U+rVV10 single point with Berry-phase polarisation, 17 runs (18 atoms, 48 k-points, spin-polarised): 7 to 90 s each on 16 vCPUs, summing to 12 min.", "HSE06 single point (18 atoms, 15 k-points, spin-polarised): 12 min on 16 vCPUs (Intel Xeon).", "HSE06 DFPT permittivity and Born charges with their ground state (18 atoms, 15 k-points, spin-polarised): 55 min on 32 vCPUs (Intel Xeon).", "PBEsol+U single point, 4 runs (18 atoms, spin-polarised): from 9 s (15 k-points, light settings) to 21 s (18 k-points) on 4 vCPUs (Intel Xeon), summing to 62 s.", "PBEsol+U single point (18 atoms, 64 k-points, spin-polarised): 16 s on 16 vCPUs (Intel Xeon).", "PBEsol+U search for the lowest filling of the orbitals, 2 runs (18 atoms, 4 k-points, spin-polarised, light settings): 7 s to 2.0 min each on 4 vCPUs (Intel Xeon).", "PBEsol+U single point with band energies, 2 runs (18 atoms, 64 k-points, spin-polarised): 21 s (bands at 13 k-points) and 27 s (bands at 60 k-points) on 16 vCPUs (Intel Xeon).", "PBEsol+U DFPT permittivity and Born charges with their ground state (18 atoms, 15 k-points, spin-polarised): 2.4 min on 16 vCPUs (Intel Xeon).", "PBEsol+U DFPT permittivity and Born charges with their ground state (18 atoms, 24 k-points, further k-points of its own for the field's response, spin-polarised): 89 s on 16 vCPUs (Intel Xeon).", "Together these used 65 vCPU-hours."]}}